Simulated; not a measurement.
{"series": "Al0.75Sc0.25N with n Ga on cation sites, in a cell of 48 formula units, stress-free", "what_changes": "the number n", "about": "These values are gathered from the members' own records, and the series may have further members that aren't given here. A pair of members is compared in the methods that have both. The methods disagree on it if two put it in opposite orders, each by more than any stated margin, and it's otherwise too close to tell if one is within that margin. Signs are counted likewise. A percentage is null where the mean size is within the margin. Agreement between methods doesn't show that they're right.", "quantities": [{"quantity": "the rock salt phase's energy over the wurtzite phase's, in meV per formula unit", "methods_and_checks": ["DFT, from structures that the learned potential PET-MAD proposed. Each semilocal functional has its own relaxations, and any other method is a single point on those of r²SCAN+rVV10. Rock salt's cations are always quasi-random. The nearest checks against measurements follow, for r²SCAN+rVV10. The dopant's share past which rock salt is lower than wurtzite, against where it first appears in films: 33% off on 4 values (mark 25%). This missed our marks. It's 49% against 35 to 40% in AlScN, 37% against 58% in ZnMgO, and 19% against 30% in AlCrN."], "members": [{"member": "n = 0 (Al36Sc12N48)", "r²SCAN+rVV10": 157.7, "r²SCAN": 202.4, "PBEsol": 74.5, "LDA": 53.4, "HSE06": 160.3}, {"member": "n = 4 (Al32Sc12Ga4N48)", "r²SCAN+rVV10": 201.5, "r²SCAN": 247.5, "PBEsol": 123.4, "LDA": 104.4, "HSE06": 210.3}, {"member": "n = 8 (Al28Sc12Ga8N48)", "r²SCAN+rVV10": 241.1, "r²SCAN": 288.4, "PBEsol": 169.2, "LDA": 152.4, "HSE06": 256.3}, {"member": "n = 12 (Al24Sc12Ga12N48)", "r²SCAN+rVV10": 280.0, "r²SCAN": 328.6, "PBEsol": 213.7, "LDA": 198.8, "HSE06": 301.9}, {"member": "n = 16 (Al20Ga16Sc12N48)", "r²SCAN+rVV10": 314.6, "r²SCAN": 364.5, "PBEsol": 254.9, "LDA": 242.2, "HSE06": 343.1}, {"member": "n = 24 (Ga24Sc12Al12N48)", "r²SCAN+rVV10": 383.1, "r²SCAN": 435.5, "PBEsol": 336.4, "LDA": 327.7, "HSE06": 425.4}], "agreement": {"margin": 2.0, "all methods": {"on_each_member's_sign": {"agree": 6, "disagree": 0}, "on_each_pair's_order": {"agree": 15, "disagree": 0}}, "r²SCAN against r²SCAN+rVV10": {"on_each_member's_sign": {"agree": 6, "disagree": 0}, "on_each_pair's_order": {"agree": 15, "disagree": 0}, "mean_difference": 48.1, "mean_absolute_difference_as_percent_of_the_mean_size": 18.3, "mean_absolute_difference_in_changes_between_members_as_percent_of_their_mean_size": 3.4}, "PBEsol against r²SCAN+rVV10": {"on_each_member's_sign": {"agree": 6, "disagree": 0}, "on_each_pair's_order": {"agree": 15, "disagree": 0}, "mean_difference": -67.7, "mean_absolute_difference_as_percent_of_the_mean_size": 25.7, "mean_absolute_difference_in_changes_between_members_as_percent_of_their_mean_size": 16.2}, "LDA against r²SCAN+rVV10": {"on_each_member's_sign": {"agree": 6, "disagree": 0}, "on_each_pair's_order": {"agree": 15, "disagree": 0}, "mean_difference": -83.2, "mean_absolute_difference_as_percent_of_the_mean_size": 31.6, "mean_absolute_difference_in_changes_between_members_as_percent_of_their_mean_size": 21.7}, "HSE06 against r²SCAN+rVV10": {"on_each_member's_sign": {"agree": 6, "disagree": 0}, "on_each_pair's_order": {"agree": 15, "disagree": 0}, "mean_difference": 19.9, "mean_absolute_difference_as_percent_of_the_mean_size": 7.6, "mean_absolute_difference_in_changes_between_members_as_percent_of_their_mean_size": 17.6}}}, {"quantity": "the wurtzite phase's gap, in eV", "methods_and_checks": ["DFT, from structures that the learned potential PET-MAD proposed. Each semilocal functional has its own relaxations, and any other method is a single point on those of r²SCAN+rVV10. The gap counts a defect's level. The nearest checks against measurements follow. The HSE06 gap, against AlScN, AlBN, AlYN and ZnMgO films: 12% off on 13 values (mark 10%); the changes are 39% off; 7 of 8 go the right way. This missed our marks."], "members": [{"member": "n = 0 (Al36Sc12N48)", "r²SCAN+rVV10": 3.93, "r²SCAN": 3.97, "PBEsol": 3.43, "LDA": 3.4, "HSE06": 4.81}, {"member": "n = 4 (Al32Sc12Ga4N48)", "r²SCAN+rVV10": 3.94, "r²SCAN": 3.98, "PBEsol": 3.46, "LDA": 3.43, "HSE06": 4.82}, {"member": "n = 8 (Al28Sc12Ga8N48)", "r²SCAN+rVV10": 3.93, "r²SCAN": 3.95, "PBEsol": 3.43, "LDA": 3.43, "HSE06": 4.79}, {"member": "n = 12 (Al24Sc12Ga12N48)", "r²SCAN+rVV10": 3.84, "r²SCAN": 3.85, "PBEsol": 3.28, "LDA": 3.44, "HSE06": 4.62}, {"member": "n = 16 (Al20Ga16Sc12N48)", "r²SCAN+rVV10": 3.66, "r²SCAN": 3.67, "PBEsol": 3.11, "LDA": 3.32, "HSE06": 4.45}, {"member": "n = 24 (Ga24Sc12Al12N48)", "r²SCAN+rVV10": 3.3, "r²SCAN": 3.31, "PBEsol": 2.8, "LDA": 3.01, "HSE06": 4.11}], "agreement": {"margin": 0.03, "all methods": {"on_each_member's_sign": {"agree": 6, "disagree": 0}, "on_each_pair's_order": {"agree": 9, "disagree": 1, "too_close_to_tell": 5}}, "r²SCAN against r²SCAN+rVV10": {"on_each_member's_sign": {"agree": 6, "disagree": 0}, "on_each_pair's_order": {"agree": 12, "disagree": 0, "too_close_to_tell": 3}, "mean_difference": 0.0217, "mean_absolute_difference_as_percent_of_the_mean_size": 0.6, "mean_absolute_difference_in_changes_between_members_as_percent_of_their_mean_size": 6.1}, "PBEsol against r²SCAN+rVV10": {"on_each_member's_sign": {"agree": 6, "disagree": 0}, "on_each_pair's_order": {"agree": 12, "disagree": 0, "too_close_to_tell": 3}, "mean_difference": -0.515, "mean_absolute_difference_as_percent_of_the_mean_size": 13.7, "mean_absolute_difference_in_changes_between_members_as_percent_of_their_mean_size": 13.4}, "LDA against r²SCAN+rVV10": {"on_each_member's_sign": {"agree": 6, "disagree": 0}, "on_each_pair's_order": {"agree": 9, "disagree": 1, "too_close_to_tell": 5}, "mean_difference": -0.428, "mean_absolute_difference_as_percent_of_the_mean_size": 11.4, "mean_absolute_difference_in_changes_between_members_as_percent_of_their_mean_size": 44.1}, "HSE06 against r²SCAN+rVV10": {"on_each_member's_sign": {"agree": 6, "disagree": 0}, "on_each_pair's_order": {"agree": 12, "disagree": 0, "too_close_to_tell": 3}, "mean_difference": 0.833, "mean_absolute_difference_as_percent_of_the_mean_size": 22.1, "mean_absolute_difference_in_changes_between_members_as_percent_of_their_mean_size": 20.0}}}, {"quantity": "the barrier to uniform reversal by the layered hexagonal structure, in meV per formula unit", "methods_and_checks": ["DFT, from structures that the learned potential PET-MAD proposed. Each semilocal functional has its own relaxations, and any other method is a single point on those of r²SCAN+rVV10. A barrier is its top over the starting state, so it leaves out the larger climb from any lower structure on the way. Barriers have no measured values. The nearest checks against measurements follow, for r²SCAN+rVV10. The steepest slope of a uniform reversal's energy against its polarisation, in stress-free cells, against alloy films' coercive fields: 4.0 times as large on 9 values (mark 50%). This missed our marks. In clamped AlScN it's 6 times. Films switch by nuclei and moving walls. That slope's relative changes, against those of coercive fields: the changes are 39% off; 12 of 14 go the right way. This met our marks."], "members": [{"member": "n = 0 (Al36Sc12N48)", "r²SCAN+rVV10": 117.4, "r²SCAN": 126.8, "PBEsol": 85.4, "LDA": 79.8, "HSE06": 115.3}, {"member": "n = 4 (Al32Sc12Ga4N48)", "r²SCAN+rVV10": 139.5, "r²SCAN": 149.6, "PBEsol": 106.4, "LDA": 101.2, "HSE06": 138.5}, {"member": "n = 8 (Al28Sc12Ga8N48)", "r²SCAN+rVV10": 166.2, "r²SCAN": 177.1, "PBEsol": 131.9, "LDA": 127.4, "HSE06": 166.2}, {"member": "n = 12 (Al24Sc12Ga12N48)", "r²SCAN+rVV10": 186.3, "r²SCAN": 197.4, "PBEsol": 152.8, "LDA": 149.0, "HSE06": 187.5}, {"member": "n = 16 (Al20Ga16Sc12N48)", "r²SCAN+rVV10": 202.9, "r²SCAN": 214.1, "PBEsol": 171.5, "LDA": 169.0, "HSE06": 205.4}, {"member": "n = 24 (Ga24Sc12Al12N48)", "r²SCAN+rVV10": 235.5, "r²SCAN": 246.5, "PBEsol": 208.1, "LDA": 208.4, "HSE06": 240.1}], "agreement": {"margin": 2.0, "all methods": {"on_each_member's_sign": {"agree": 6, "disagree": 0}, "on_each_pair's_order": {"agree": 15, "disagree": 0}}, "r²SCAN against r²SCAN+rVV10": {"on_each_member's_sign": {"agree": 6, "disagree": 0}, "on_each_pair's_order": {"agree": 15, "disagree": 0}, "mean_difference": 10.6, "mean_absolute_difference_as_percent_of_the_mean_size": 6.1, "mean_absolute_difference_in_changes_between_members_as_percent_of_their_mean_size": 1.5}, "PBEsol against r²SCAN+rVV10": {"on_each_member's_sign": {"agree": 6, "disagree": 0}, "on_each_pair's_order": {"agree": 15, "disagree": 0}, "mean_difference": -31.9, "mean_absolute_difference_as_percent_of_the_mean_size": 18.3, "mean_absolute_difference_in_changes_between_members_as_percent_of_their_mean_size": 5.2}, "LDA against r²SCAN+rVV10": {"on_each_member's_sign": {"agree": 6, "disagree": 0}, "on_each_pair's_order": {"agree": 15, "disagree": 0}, "mean_difference": -35.5, "mean_absolute_difference_as_percent_of_the_mean_size": 20.3, "mean_absolute_difference_in_changes_between_members_as_percent_of_their_mean_size": 9.0}, "HSE06 against r²SCAN+rVV10": {"on_each_member's_sign": {"agree": 6, "disagree": 0}, "on_each_pair's_order": {"agree": 15, "disagree": 0}, "mean_difference": 0.867, "mean_absolute_difference_as_percent_of_the_mean_size": 1.1, "mean_absolute_difference_in_changes_between_members_as_percent_of_their_mean_size": 5.6}}}, {"quantity": "the barrier on the lowest free path found, in meV per formula unit", "methods_and_checks": ["DFT, from structures that the learned potential PET-MAD proposed. Each semilocal functional has its own relaxations, and any other method is a single point on those of r²SCAN+rVV10. A barrier is its top over the starting state, so it leaves out the larger climb from any lower structure on the way. On a free path the rows of atoms needn't reverse in step, so its barrier depends on the cell's size. The main method is r²SCAN+rVV10. The other methods have only the saddle that is highest in the main one. Barriers have no measured values. The nearest checks against measurements follow, for r²SCAN+rVV10. The steepest slope of a uniform reversal's energy against its polarisation, in stress-free cells, against alloy films' coercive fields: 4.0 times as large on 9 values (mark 50%). This missed our marks. In clamped AlScN it's 6 times. Films switch by nuclei and moving walls. That slope's relative changes, against those of coercive fields: the changes are 39% off; 12 of 14 go the right way. This met our marks."], "members": [{"member": "n = 0 (Al36Sc12N48)", "r²SCAN+rVV10": 75.2, "r²SCAN": 73.2, "PBEsol": 71.4, "LDA": 73.4, "HSE06": 72.3}, {"member": "n = 4 (Al32Sc12Ga4N48)", "r²SCAN+rVV10": 75.2, "r²SCAN": 72.9, "PBEsol": 71.5, "LDA": 73.8, "HSE06": 72.1}, {"member": "n = 8 (Al28Sc12Ga8N48)", "r²SCAN+rVV10": 79.9, "r²SCAN": 76.3, "PBEsol": 76.8, "LDA": 79.8, "HSE06": 75.0}, {"member": "n = 12 (Al24Sc12Ga12N48)", "r²SCAN+rVV10": 83.0, "r²SCAN": 80.6, "PBEsol": 78.8, "LDA": 81.7, "HSE06": 79.5}, {"member": "n = 16 (Al20Ga16Sc12N48)", "r²SCAN+rVV10": 84.4, "r²SCAN": 81.9, "PBEsol": 79.8, "LDA": 82.6, "HSE06": 80.2}, {"member": "n = 24 (Ga24Sc12Al12N48)", "r²SCAN+rVV10": 90.2, "r²SCAN": 86.6, "PBEsol": 84.8, "LDA": 89.2, "HSE06": 84.7}], "agreement": {"margin": 2.0, "all methods": {"on_each_member's_sign": {"agree": 6, "disagree": 0}, "on_each_pair's_order": {"agree": 12, "disagree": 0, "too_close_to_tell": 3}}, "r²SCAN against r²SCAN+rVV10": {"on_each_member's_sign": {"agree": 6, "disagree": 0}, "on_each_pair's_order": {"agree": 13, "disagree": 0, "too_close_to_tell": 2}, "mean_difference": -2.73, "mean_absolute_difference_as_percent_of_the_mean_size": 3.4, "mean_absolute_difference_in_changes_between_members_as_percent_of_their_mean_size": 11.4}, "PBEsol against r²SCAN+rVV10": {"on_each_member's_sign": {"agree": 6, "disagree": 0}, "on_each_pair's_order": {"agree": 12, "disagree": 0, "too_close_to_tell": 3}, "mean_difference": -4.13, "mean_absolute_difference_as_percent_of_the_mean_size": 5.1, "mean_absolute_difference_in_changes_between_members_as_percent_of_their_mean_size": 13.8}, "LDA against r²SCAN+rVV10": {"on_each_member's_sign": {"agree": 6, "disagree": 0}, "on_each_pair's_order": {"agree": 12, "disagree": 0, "too_close_to_tell": 3}, "mean_difference": -1.23, "mean_absolute_difference_as_percent_of_the_mean_size": 1.5, "mean_absolute_difference_in_changes_between_members_as_percent_of_their_mean_size": 10.4}, "HSE06 against r²SCAN+rVV10": {"on_each_member's_sign": {"agree": 6, "disagree": 0}, "on_each_pair's_order": {"agree": 13, "disagree": 0, "too_close_to_tell": 2}, "mean_difference": -4.02, "mean_absolute_difference_as_percent_of_the_mean_size": 4.9, "mean_absolute_difference_in_changes_between_members_as_percent_of_their_mean_size": 18.1}}}, {"quantity": "the polarisation that reverses by the layered hexagonal structure, in μC/cm²", "methods_and_checks": ["DFT, from structures that the learned potential PET-MAD proposed. Each semilocal functional has its own relaxations, and any other method is a single point on those of r²SCAN+rVV10. The nearest checks against measurements follow, for r²SCAN+rVV10. The polarisation, against the remanent one of AlScN, AlBN, AlYN, AlGdN, GaScN and ZnMgO films: 7% off on 15 values (mark 10%); the changes are 37% off; 6 of 6 go the right way. This met our marks."], "members": [{"member": "n = 0 (Al36Sc12N48)", "r²SCAN+rVV10": 116.9, "r²SCAN": 117.3, "PBEsol": 115.6, "LDA": 116.6}, {"member": "n = 4 (Al32Sc12Ga4N48)", "r²SCAN+rVV10": 118.1, "r²SCAN": 118.4, "PBEsol": 117.2, "LDA": 118.4}, {"member": "n = 8 (Al28Sc12Ga8N48)", "r²SCAN+rVV10": 119.1, "r²SCAN": 119.3, "PBEsol": 118.4, "LDA": 119.9}, {"member": "n = 12 (Al24Sc12Ga12N48)", "r²SCAN+rVV10": 119.8, "r²SCAN": 119.9, "PBEsol": 119.3, "LDA": 120.9}, {"member": "n = 16 (Al20Ga16Sc12N48)", "r²SCAN+rVV10": 120.3, "r²SCAN": 120.3, "PBEsol": 120.0, "LDA": 121.7}, {"member": "n = 24 (Ga24Sc12Al12N48)", "r²SCAN+rVV10": 121.0, "r²SCAN": 120.9, "PBEsol": 121.0, "LDA": 122.9}], "agreement": {"margin": 0.3, "all methods": {"on_each_member's_sign": {"agree": 6, "disagree": 0}, "on_each_pair's_order": {"agree": 15, "disagree": 0}}, "r²SCAN against r²SCAN+rVV10": {"on_each_member's_sign": {"agree": 6, "disagree": 0}, "on_each_pair's_order": {"agree": 15, "disagree": 0}, "mean_difference": 0.15, "mean_absolute_difference_as_percent_of_the_mean_size": 0.2, "mean_absolute_difference_in_changes_between_members_as_percent_of_their_mean_size": 12.6}, "PBEsol against r²SCAN+rVV10": {"on_each_member's_sign": {"agree": 6, "disagree": 0}, "on_each_pair's_order": {"agree": 15, "disagree": 0}, "mean_difference": -0.617, "mean_absolute_difference_as_percent_of_the_mean_size": 0.5, "mean_absolute_difference_in_changes_between_members_as_percent_of_their_mean_size": 30.6}, "LDA against r²SCAN+rVV10": {"on_each_member's_sign": {"agree": 6, "disagree": 0}, "on_each_pair's_order": {"agree": 15, "disagree": 0}, "mean_difference": 0.867, "mean_absolute_difference_as_percent_of_the_mean_size": 0.8, "mean_absolute_difference_in_changes_between_members_as_percent_of_their_mean_size": 52.5}}}]}